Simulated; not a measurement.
{"formula": "Sc6Ge2BiTe3", "space_group": "C2/m", "property": "optical response and colour of a metal", "method": {"name": "r²SCAN", "program": "dft", "known_error": "In our tests on 21 metals, its reflectance near 633 nm missed the measured one by 4 percentage points in the median, but by 19 to 28 in copper, TiN and AuAl₂, and in an earlier test by 38 in VN."}, "notes": ["The spectrum is that of independent particles, without local fields or spin–orbit coupling. The free electrons' damping isn't calculated, but taken as 0.1 eV. The transitions between bands are smeared by 0.1 eV, and their lifetimes, which would smooth peaks and dips, are left out.", "A reflectance is a flat surface's at normal incidence, and the colour is that of its mirror reflection in daylight. They and ε are means over polarisations. The film is free-standing and has that mean ε, and the sunlight is AM1.5G. The sphere is far smaller than the wavelength, and a value for a range is a mean over photon energy.", "The lowest plasmon is taken as the first energy at which ε₁ rises through zero with an ε₂ under 2, or under 5 if that zero is sharp. The strongest peak of energy loss can lie far higher. Over 8 eV ε₁ often grazes zero, so the plasmon can be many eV wide, and another zero could have counted. Its energy hasn't been tested against measurement."], "structure": {"cell": {"a": 17.926, "b": 4.076, "c": 8.254, "beta": 103.66}, "sites": [["Sc", "4i", 0.1702, 0, 0.1155], ["Sc", "4i", 0.1754, 0, 0.5668], ["Sc", "4i", 0.4862, 0, 0.7435], ["Ge", "4i", 0.3315, 0, 0.6627], ["Bi", "2a", 0, 0, 0], ["Te", "2c", 0, 0, 0.5], ["Te", "4i", 0.3372, 0, 0.1656]], "relaxed_in": "r²SCAN", "starting_structure": "a calculated one from the Alexandria database"}, "values": {"unscreened_plasma_energy_of_free_electrons_eV": 2.73, "least_unscreened_plasma_energy_over_polarisations_eV": 2.48, "polarisation_of_plasmon_and_onset": "in the direction in which the crystal conducts best", "lowest_plasmon_eV": 16.18, "interband_onset_eV": 0.58, "reflectance_percent": {"450 nm": 40, "550 nm": 39, "633 nm": 43, "650 nm": 44}, "permittivity_at_633_nm": {"ε1": 5.4, "ε2": 14}, "interband_ε2": {"0.5 eV": 0.73, "0.75 eV": 2.8, "1 eV": 7.7, "1.25 eV": 12, "1.5 eV": 16, "2 eV": 13, "3 eV": 12, "5 eV": 8.1}, "colour_CIELAB": {"L*": 69, "a*": 3, "b*": 0, "C*": 3}, "sunlight_absorbed_by_an_opaque_piece_percent": 58, "daylight_through_a_10_nm_film_percent": 35, "width_of_hyperbolic_range_eV": 0.0, "absorption_of_a_small_sphere_in_water_um2_per_um3": {"400 to 700 nm": 14, "700 to 1350 nm": 4.0}, "mean_interband_ε2_from_800_to_2500_nm": 8.1}, "ground_state": {"method": "r²SCAN", "program": "dft", "energy_above_hull_meV_per_atom": 15, "magnetic_order": "none"}, "notes_on_the_results": {"notes": ["The free electrons' plasma energy is 2.73 eV (3.0 along b, 2.7 at 47° from c and 2.5 at 33° from a). The plasmon is given for light polarised in the direction in which the crystal conducts best. That polarisation's ε₁ first rises through zero at 0.63 eV, but with an ε₂ of 5.0 that is too damped to count as a plasmon. The lowest zero that is sharp, or has little loss, is the plasmon at 16.18 eV.", "Up to 8 eV, the mean ε₂ of the transitions between bands has a local peak of 18 at 1.7 eV. For light polarised in the direction in which the crystal conducts best, the ε₂ of the transitions between bands first reaches 1 at 0.58 eV. A clear window, in which it stays under 1 just above the plasmon, is looked for only where the plasmon lies under 5 eV.", "At 633 nm, depending on the polarisation, the reflectance runs from 42 to 45%, a contrast of 3 points.", "Between 0.5 and 5 eV, a small sphere of it in water absorbs with its most prominent peak at 0.58 eV, where its cross-section for each volume is 12 μm² per μm³ and ε is −2.7 + 4.1i for the polarisation that absorbs most. By 5 eV that cross-section has risen further, to 59. The sphere's plasmon needs ε₁ near −3.5 and a small ε₂.", "From 5.18 eV to 5.92 eV, ε₁ is negative for one polarisation and positive for another, and that is the widest of several such stretches. But to count as hyperbolic it has to be larger in size than ε₂ in both, and no such range is 0.05 eV wide. Within that stretch it comes nearest at 5.40 eV, where ε is −0.99 + 7.3i along b and 0.70 + 7.0i at 26° from c."]}, "run_times": {"this_property": ["r²SCAN single point with independent-particle optics (12 atoms, 240 k-points, 120-point k-mesh for the optics, 192 bands, k·p interpolation between the k-points): 53 s on 16 vCPUs (AMD EPYC)."]}}